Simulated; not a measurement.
{"material": "amorphous SiO₂/largely crystalline HfO₂ with an oxide layer of Bi, at 10.9×10¹⁴ cations/cm²", "family": "thinner and thicker dipole layers between amorphous silica and largely crystalline hafnia", "design": {"dopant": "Bi", "codopant": null, "share": 50, "cations": 12}, "added_cations_1e14_per_cm2": {"Bi": 10.88}, "method": "Learned potentials made this structure. NEP89 quenched the two films, and PET-MAD relaxed them, and then, with every mass set to 25 u, melted the middle of the stack at 5000 K, held it at 3200 K for 4.5 ps, cooled it to 1400 K in 9 ps and then to 100 K, and relaxed it. r²SCAN at 500 eV (PAW, Γ point, dipole correction) then relaxed it for up to 12 steps, towards 0.12 eV/Å. Atoms tagged 0 stayed where the potentials put them, and those tagged 2 moved as one body. The undoped stacks' and crystalline oxides' values were calculated beforehand in the DFT code, with the same PAW files. A threshold shift is the vacuum step of a blank, which is the same stack with a layer of HfO₂, less this stack's. The blank's layer has as many cations as this one. What HSE06 adds to the blank is taken from a blank with eight. No cell was tested for whether bonds still join the silica to the hafnia.", "check_against_measurements": "At this dose the method failed its check. With La, Al and Y, mean shifts from the blank were 0.37 V off, where predicting no shift gives 0.29, though the three came out in the measured order. From the stack with no layer, which wasn't the check's zero, they were 0.20 V off. The measured values were interpolated or scaled from other doses, and the other elements and quantities are unchecked at this one. No measured shift was compared for Bi.", "limits": "There is no silicon channel, gate metal or fixed charge, and the layer was put at the interface by hand. The potentials have no explicit long-range electrostatics. PET-MAD's energies favour large dipoles more than r²SCAN's do, so it probably exaggerates differences between layers. The slab's free faces can set its gap. The melt's height is fixed by an assumed volume for each oxide, which the added thickness mostly repeats.", "note": "This is one small glass. Its step scatters from glass to glass by 0.6 to 1.2 V, depending on the layer, so only the mean of many is a prediction. A state's shares are as the DFT code divides it among the atoms, and another division would give other shares.", "zero_of_the_shifts": "The blank only adds HfO₂ to HfO₂, which should shift nothing, yet its vacuum step lies 0.41 ± 0.05 V from that of the stack with no layer, for an unknown cause. So the zero of these shifts is unsure by about that much, and those from the blank were mostly more negative than the measured ones.", "threshold_shift_of_all_cells_V": {"mean": -0.987, "standard_error": 0.062, "cells": 127, "mean_from_the_stack_with_no_layer": -0.577}, "r2SCAN": {"vacuum_step_hafnia_less_silica_eV": 0.033, "slab_gap_eV": 2.342, "highest_filled_state_shares": {"O": 0.83, "Si": 0.0, "Hf": 0.03, "Bi": 0.13}, "lowest_empty_state_shares": {"O": 0.43, "Si": 0.05, "Hf": 0.0, "Bi": 0.52}, "threshold_shift_V": -2.311, "largest_force_left_eV_per_angstrom": 0.108, "dopants": {"Bi": {"effective_coordination_number": 3.77, "oxygen_bond_angstrom": 2.205, "share_of_its_oxygens_on_Si": 0.46, "share_of_its_oxygens_on_Hf": 0.4}}, "Si_O_Si_bridges": 41, "oxygens_on_one_Si": 15, "O_O_bonds": 0}, "structure_from_the_learned_potentials": {"cell_angstrom": [10.5, 10.5, 31.0], "elements": "O O O Si O O Si O O Si Si Si O O Si Si O Si O Si O Si Si Si O O Si O Si O O O Si Si O O Si O O Si O O Si O O O O O O O O O O Si O Si Si O O Si O O O O O O O O Si O O O O Hf Hf O O O O O O O O Hf Hf O O Hf O O O Hf O O O O Hf Hf O O O O Hf O Hf O O O Hf O Hf Hf O O O O O Hf Hf Hf O O O Hf Hf O O Hf O Hf O O O Hf O Hf O O O O Hf O Hf O Bi O O O O Bi O O O Bi Bi O Bi Bi O O O O O O O Bi Bi Bi Bi O Bi Bi O O", "tags": "011011110011110001000010000011011101011110111101000011001110011110001010212112212221211212111111112222111222212212111221122122111222221121122211111111111111111111111111111111", "positions_angstrom": [[9.99, 1.163, 5.231], [6.485, 1.025, 10.794], [2.258, 8.624, 18.63], [6.334, 0.602, 7.021], [10.266, 8.253, 9.215], [6.073, 5.257, 11.814], [7.382, 4.322, 11.845], [1.003, 9.543, 11.422], [8.33, 4.993, 7.723], [7.31, 4.896, 8.987], [10.224, 1.73, 9.099], [3.758, 7.506, 9.181], [8.568, 9.98, 10.589], [0.499, 2.887, 9.94], [10.016, 8.405, 7.611], [2.273, 7.023, 6.841], [2.165, 5.665, 5.943], [6.009, 6.631, 10.913], [5.89, 4.426, 8.307], [10.462, 2.546, 6.02], [2.137, 4.033, 8.012], [7.879, 7.685, 5.797], [8.732, 5.662, 14.208], [8.198, 4.75, 6.106], [9.816, 9.944, 7.11], [5.176, 10.099, 6.469], [4.969, 8.501, 6.691], [7.59, 0.715, 6.002], [6.185, 1.581, 12.303], [7.086, 6.377, 9.653], [8.616, 7.689, 7.235], [4.663, 2.153, 12.29], [3.192, 2.033, 11.591], [10.182, 9.434, 10.466], [2.608, 6.528, 8.366], [7.866, 4.081, 10.278], [9.007, 10.452, 5.786], [2.083, 2.107, 12.773], [3.004, 3.206, 10.457], [7.64, 0.571, 9.775], [2.94, 8.672, 9.921], [3.49, 7.952, 6.246], [2.939, 8.659, 14.149], [6.461, 7.902, 11.74], [8.62, 1.789, 9.361], [6.614, 0.569, 13.458], [8.546, 9.016, 5.034], [6.473, 7.934, 16.371], [6.987, 0.029, 8.386], [0.841, 7.789, 6.89], [8.214, 6.169, 5.264], [1.482, 3.083, 5.659], [1.908, 7.404, 14.258], [2.671, 7.057, 18.51], [6.249, 7.796, 5.953], [5.566, 3.624, 6.908], [1.776, 3.902, 9.628], [4.523, 6.621, 10.284], [0.187, 0.251, 9.5], [2.477, 4.132, 6.427], [10.492, 2.224, 7.603], [7.165, 2.905, 12.54], [3.261, 9.012, 12.573], [3.124, 0.578, 10.873], [8.795, 7.278, 14.211], [5.664, 2.043, 7.221], [4.088, 3.887, 6.28], [4.992, 8.235, 8.28], [2.6, 9.586, 11.223], [6.736, 4.058, 5.86], [1.298, 5.305, 10.326], [9.41, 3.754, 5.676], [3.592, 0.442, 23.952], [9.212, 0.636, 21.871], [2.179, 5.699, 24.437], [10.124, 4.948, 14.654], [5.304, 7.948, 20.905], [8.8, 2.2, 25.917], [8.802, 9.196, 25.918], [2.324, 5.673, 22.277], [1.064, 0.449, 24.152], [6.315, 3.95, 24.152], [0.742, 9.2, 25.964], [3.717, 3.849, 21.819], [10.096, 0.448, 25.544], [7.617, 2.239, 22.322], [5.241, 0.284, 20.603], [2.18, 9.198, 24.438], [7.135, 9.437, 18.518], [8.801, 5.7, 25.919], [0.656, 1.718, 15.304], [9.104, 3.948, 21.826], [4.892, 2.167, 22.182], [5.348, 0.645, 16.162], [4.843, 5.597, 22.132], [2.333, 3.792, 20.32], [3.685, 7.276, 21.869], [6.288, 2.152, 20.761], [8.843, 7.443, 23.96], [3.55, 9.196, 25.91], [8.844, 0.444, 23.961], [0.741, 2.2, 25.965], [8.786, 0.564, 18.411], [10.009, 9.399, 18.352], [0.856, 9.414, 19.893], [6.316, 0.451, 24.152], [3.59, 3.946, 23.954], [1.062, 3.949, 24.149], [4.843, 7.449, 25.539], [7.786, 3.721, 20.214], [7.432, 9.2, 24.445], [2.178, 2.2, 24.437], [7.697, 9.23, 22.273], [5.989, 2.199, 25.966], [7.719, 5.702, 22.258], [10.331, 4.044, 19.909], [10.207, 2.32, 22.036], [4.843, 0.448, 25.538], [10.096, 3.948, 25.543], [1.148, 2.29, 19.496], [5.152, 3.747, 20.267], [1.065, 7.448, 24.151], [6.316, 7.45, 24.154], [1.18, 5.534, 20.448], [4.843, 3.948, 25.538], [5.99, 5.698, 25.966], [10.01, 2.177, 18.071], [6.677, 9.302, 20.528], [3.088, 6.593, 20.041], [7.43, 2.2, 24.444], [3.548, 2.197, 25.908], [3.55, 5.7, 25.909], [0.743, 5.698, 25.964], [10.095, 7.448, 25.543], [2.77, 9.15, 22.178], [9.288, 7.506, 21.806], [3.592, 7.444, 23.953], [2.437, 2.187, 22.375], [10.269, 0.723, 20.006], [8.84, 3.947, 23.961], [7.431, 5.7, 24.446], [5.99, 9.201, 25.965], [3.5, 0.571, 21.786], [2.178, 2.266, 17.839], [8.674, 3.854, 18.217], [2.53, 4.276, 15.344], [10.252, 9.382, 21.8], [8.526, 0.187, 16.336], [4.352, 8.359, 14.892], [5.715, 5.947, 16.213], [10.21, 5.642, 21.947], [8.619, 5.155, 12.542], [9.638, 8.051, 11.542], [8.199, 7.731, 17.837], [2.74, 2.246, 15.865], [3.816, 6.873, 17.393], [6.315, 5.698, 20.54], [4.739, 9.205, 16.798], [9.899, 0.182, 13.496], [2.236, 0.573, 20.192], [2.3, 9.979, 14.902], [0.401, 7.472, 20.442], [7.811, 0.657, 20.309], [7.351, 2.153, 17.944], [7.46, 5.108, 15.022], [0.069, 2.212, 13.318], [9.882, 6.22, 10.482], [8.0, 8.842, 12.898], [7.071, 1.564, 15.628], [1.405, 6.021, 18.344], [1.307, 5.895, 15.703], [0.165, 10.055, 15.373], [6.886, 5.83, 17.984], [8.075, 7.61, 20.161]]}, "structure_after_r2SCAN": {"cell_angstrom": [10.5, 10.5, 31.0], "elements": "O O O Si O O Si O O Si Si Si O O Si Si O Si O Si O Si Si Si O O Si O Si O O O Si Si O O Si O O Si O O Si O O O O O O O O O O Si O Si Si O O Si O O O O O O O O Si O O O O Hf Hf O O O O O O O O Hf Hf O O Hf O O O Hf O O O O Hf Hf O O O O Hf O Hf O O O Hf O Hf Hf O O O O O Hf Hf Hf O O O Hf Hf O O Hf O Hf O O O Hf O Hf O O O O Hf O Hf O Bi O O O O Bi O O O Bi Bi O Bi Bi O O O O O O O Bi Bi Bi Bi O Bi Bi O O", "tags": "011011110011110001000010000011011101011110111101000011001110011110001010212112212221211212111111112222111222212212111221122122111222221121122211111111111111111111111111111111", "positions_angstrom": [[9.99, 1.163, 5.231], [6.45, 1.08, 10.688], [2.347, 8.581, 18.206], [6.334, 0.602, 7.021], [10.259, 8.289, 9.208], [6.082, 5.242, 11.79], [7.388, 4.303, 11.799], [1.045, 9.502, 11.387], [8.33, 4.993, 7.723], [7.31, 4.896, 8.987], [10.238, 1.747, 9.107], [3.755, 7.52, 9.171], [8.556, 9.996, 10.582], [0.516, 2.909, 9.939], [10.016, 8.405, 7.611], [2.273, 7.023, 6.841], [2.165, 5.665, 5.943], [6.013, 6.636, 10.918], [5.89, 4.426, 8.307], [10.462, 2.546, 6.02], [2.137, 4.033, 8.012], [7.879, 7.685, 5.797], [8.875, 5.568, 14.047], [8.198, 4.75, 6.106], [9.816, 9.944, 7.11], [5.176, 10.099, 6.469], [4.969, 8.501, 6.691], [7.59, 0.715, 6.002], [6.174, 1.576, 12.209], [7.073, 6.371, 9.649], [8.616, 7.689, 7.235], [4.659, 2.16, 12.232], [3.198, 2.076, 11.507], [10.174, 9.448, 10.488], [2.608, 6.528, 8.366], [7.852, 4.044, 10.236], [9.007, 10.452, 5.786], [2.083, 2.185, 12.668], [3.052, 3.272, 10.398], [7.651, 0.581, 9.757], [2.916, 8.735, 9.778], [3.49, 7.952, 6.246], [3.076, 8.723, 13.943], [6.514, 7.874, 11.76], [8.634, 1.799, 9.347], [6.597, 0.506, 13.302], [8.546, 9.016, 5.034], [6.64, 7.903, 15.945], [6.987, 0.029, 8.386], [0.841, 7.789, 6.89], [8.214, 6.169, 5.264], [1.482, 3.083, 5.659], [2.083, 7.446, 14.04], [2.779, 7.021, 18.116], [6.249, 7.796, 5.953], [5.566, 3.624, 6.908], [1.784, 3.938, 9.624], [4.517, 6.677, 10.307], [0.195, 0.281, 9.54], [2.477, 4.132, 6.427], [10.492, 2.224, 7.603], [7.169, 2.885, 12.491], [3.414, 9.071, 12.371], [3.079, 0.65, 10.744], [8.998, 7.175, 14.125], [5.664, 2.043, 7.221], [4.088, 3.887, 6.28], [4.992, 8.235, 8.28], [2.622, 9.635, 11.099], [6.736, 4.058, 5.86], [1.296, 5.331, 10.318], [9.41, 3.754, 5.676], [3.673, 0.369, 23.527], [9.307, 0.578, 21.473], [2.26, 5.625, 24.012], [10.246, 4.771, 14.406], [5.369, 7.908, 20.487], [8.881, 2.127, 25.492], [8.883, 9.123, 25.493], [2.414, 5.611, 21.847], [1.145, 0.376, 23.727], [6.396, 3.877, 23.727], [0.823, 9.126, 25.539], [3.804, 3.773, 21.397], [10.177, 0.375, 25.119], [7.714, 2.16, 21.893], [5.322, 0.213, 20.164], [2.261, 9.125, 24.013], [7.216, 9.356, 18.093], [8.882, 5.627, 25.494], [0.706, 1.712, 15.042], [9.19, 3.894, 21.418], [4.995, 2.093, 21.755], [5.38, 0.683, 15.957], [4.939, 5.526, 21.713], [2.406, 3.736, 19.904], [3.777, 7.212, 21.467], [6.376, 2.074, 20.323], [8.924, 7.37, 23.535], [3.631, 9.123, 25.485], [8.925, 0.371, 23.536], [0.822, 2.126, 25.54], [8.881, 0.503, 18.049], [10.091, 9.334, 17.948], [0.947, 9.347, 19.505], [6.397, 0.378, 23.727], [3.672, 3.873, 23.529], [1.144, 3.875, 23.724], [4.924, 7.375, 25.114], [7.868, 3.669, 19.812], [7.513, 9.127, 24.02], [2.259, 2.127, 24.012], [7.769, 9.139, 21.855], [6.07, 2.126, 25.54], [7.803, 5.639, 21.817], [10.401, 4.017, 19.474], [10.304, 2.268, 21.593], [4.924, 0.375, 25.113], [10.177, 3.875, 25.118], [1.236, 2.221, 19.108], [5.226, 3.663, 19.843], [1.146, 7.375, 23.726], [6.398, 7.377, 23.729], [1.262, 5.482, 20.042], [4.924, 3.875, 25.113], [6.071, 5.625, 25.541], [10.081, 2.12, 17.7], [6.765, 9.225, 20.115], [3.162, 6.547, 19.639], [7.511, 2.127, 24.019], [3.63, 2.124, 25.483], [3.631, 5.627, 25.484], [0.824, 5.624, 25.539], [10.177, 7.375, 25.118], [2.844, 9.075, 21.743], [9.369, 7.434, 21.393], [3.674, 7.371, 23.528], [2.533, 2.112, 21.937], [10.359, 0.646, 19.608], [8.922, 3.874, 23.536], [7.512, 5.626, 24.021], [6.071, 9.128, 25.54], [3.601, 0.497, 21.366], [2.29, 2.152, 17.477], [8.762, 3.809, 17.834], [2.694, 4.276, 15.092], [10.334, 9.31, 21.395], [8.581, 0.167, 15.968], [4.493, 8.461, 14.672], [5.782, 5.948, 15.824], [10.308, 5.577, 21.547], [8.685, 5.145, 12.372], [9.621, 8.077, 11.532], [8.333, 7.642, 17.443], [2.844, 2.193, 15.493], [3.957, 6.835, 17.039], [6.378, 5.621, 20.11], [4.963, 9.193, 16.602], [9.877, 0.24, 13.229], [2.313, 0.499, 19.799], [2.384, 10.049, 14.631], [0.465, 7.403, 20.006], [7.902, 0.556, 19.917], [7.408, 2.083, 17.657], [7.574, 4.986, 14.768], [0.036, 2.285, 13.13], [9.879, 6.247, 10.479], [8.004, 8.816, 12.964], [7.106, 1.588, 15.398], [1.523, 5.978, 17.908], [1.442, 5.868, 15.419], [0.236, 10.057, 15.061], [6.959, 5.796, 17.564], [8.168, 7.557, 19.735]]}, "run_times": ["melt and quench of 2 cells with the learned potential PET-MAD, 64 runs (174 atoms): 2,103 to 5,799 s each on 4 vCPUs (AMD EPYC, Intel Xeon).", "r²SCAN relaxation, 127 runs (174 atoms): 125 to 728 s each on 16 vCPUs (AMD EPYC, Intel Xeon).", "HSE06 single point, 4 runs (174 atoms): 515 to 901 s each on 16 vCPUs (AMD EPYC)."]}